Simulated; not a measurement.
{"formula": "Cs2RbAu3", "space_group": "P4/mmm", "property": "refractive index and optical absorption", "method": {"name": "r²SCAN with spin–orbit coupling, by independent particles, with the shift that would give HSE06's gap without the coupling, and without excitons, local fields or phonons", "program": "dft", "known_error": "In our tests it missed 15 measured gaps of compounds of Tl, Pb or Bi by 0.4 eV on average, mostly too low, and eight refractive indices were 4% too high."}, "notes": ["Each transition is smeared by 0.1 eV, which limits how well an onset is placed.", "The remaining notes are on the crystal's structure and ground state.", "In an intermetallic compound, boride, carbide or silicide of a transition metal, the gap in r²SCAN can be too wide as well as too narrow."], "caution": "Some of these results are doubtful; see the notes after them.", "values": {"refractive_index_at_long_wavelengths": 2.52, "electronic_permittivity": 6.34, "refractive_index_at_589_nm": 3.14, "refractive_index_at_589_nm_by_polarisation": {"across c": 3.11, "along c": 3.19}, "birefringence_at_long_wavelengths": 0.033, "birefringence_at_589_nm": 0.079, "abbe_number": null, "onset_of_direct_absorption_at_1_per_μm_eV": 1.54, "onset_above_band_gap_eV": 0.73, "onset_of_direct_absorption_at_10_per_μm_eV": 2.13, "direct_absorption_at_589_nm_per_μm": 9.2, "efficiency_of_an_ideal_solar_cell_0.5_μm_thick_by_direct_absorption_percent": 13.7}, "structure": {"cell": {"a": 4.218, "c": 12.606}, "sites": [["Cs", "2g", 0, 0, 0.3281], ["Rb", "1a", 0, 0, 0], ["Au", "1d", 0.5, 0.5, 0.5], ["Au", "2h", 0.5, 0.5, 0.1524]], "relaxed_in": "r²SCAN", "starting_structure": "a calculated one from the Alexandria database"}, "ground_state": {"method": "r²SCAN", "program": "dft", "energy_above_hull_meV_per_atom": 13, "magnetic_order": "none"}, "notes_on_the_results": {"notes": ["Every transition is moved down by 0.08 eV, which without the coupling would make the least direct gap 1.74 eV, as in HSE06. The coupling narrows r²SCAN's least direct gap by 0.40 eV, to 1.41 eV, which the shift makes 1.34 eV. It narrows r²SCAN's band gap by 0.03 eV, and the same change turns the 0.85 eV in HSE06 into 0.81 eV.", "The polarisations' onsets lie close together: their spread, from where one reaches 1 per μm to where all do, is 0.03 eV.", "Up to 8 eV, the mean ε₂, smoothed by 0.1 eV, has peaks of 9.3 at 3.5 eV and 2.8 at 7.1 eV.", "Light of 589 nm lies above the direct gap, so the index there is the real part of a complex one, which we haven't tested and which can change fast with the wavelength. The mean index rises by 0.0603 from 656 to 486 nm, for an Abbe number of 35.4, which doesn't count, since the crystal absorbs at or near those wavelengths.", "Sunlight (AM1.5G) offers 53.6 mA/cm² above the band gap of 0.81 eV, of which a film 500 nm thick on a mirror, with no reflection at its front, absorbs 28.8 by direct transitions. With only the radiative loss of a perfect absorber with that gap, a film's efficiency would be 13.7%. With so indirect a gap a real film also absorbs with a phonon's help, as silicon does, and could be far more efficient.", "Without the coupling, by the same functional and shift, absorption would reach 1 per μm at 1.78 eV, which is 0.93 eV above its band gap of 0.85 eV; at 589 nm the absorption would be 5.6 per μm and the index 3.09; a film's efficiency would be 10.0%.", "The onsets share the error of HSE06's gap. In our tests on 27 semiconductors to which it gave under 1 eV, HSE06 missed the measured gap by 0.2 eV on average."]}, "run_times": {"this_property": ["r²SCAN single point, 2 runs (6 atoms): 6 s (50 k-points) and 8 s (243 k-points) on 4 vCPUs (Intel Xeon).", "HSE06 single point with band energies (6 atoms, 147 k-points, bands at 4 k-points): 27 s on 16 vCPUs (Intel Xeon).", "r²SCAN+SOC single point with band energies (6 atoms, 50 k-points, with a search for the band edges over many further k-points): 7 s on 16 vCPUs (Intel Xeon).", "r²SCAN+SOC single point with independent-particle optics (6 atoms, 128 k-points, 8,192-point k-mesh for the optics, 162 bands): 10 min on 16 vCPUs (Intel Xeon).", "r²SCAN single point with independent-particle optics (6 atoms, 128 k-points, 8,192-point k-mesh for the optics, 81 bands): 57 s on 16 vCPUs (Intel Xeon).", "r²SCAN single point with independent-particle optics (6 atoms, 100 k-points, 50-point k-mesh for the optics, 81 bands, k·p interpolation between the k-points): 30 s on 4 vCPUs (Intel Xeon).", "Together these used 3.3 vCPU-hours."]}}